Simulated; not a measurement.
{"formula": "NiPt5Te12", "space_group": "C2/m", "property": "Bader charges", "method": {"name": "r²SCAN+rVV10, with Bader's analysis of the density", "program": "our DFT code", "known_error": "In our tests on over 100 crystals, our DFT code's and VASP's mean charges of an element differed by 0.01 e in the median, and by about 0.3 e at most, in perchlorates, where our DFT code's match a calculation with all the electrons."}, "notes": ["Sites are numbered by element in the order of the structure's list, and are given only where an element's atoms differ by 0.05 e or more.", "A Bader charge is not an oxidation state: in a salt it's usually smaller, and in an alloy it also counts how the atoms share the space.", "Our own script averages the atoms' charges, and gives any maximum of the density on a bond between two like atoms of a non-metal or metalloid to those atoms.", "Electrons between the atoms, as in an electride, count as an atom's unless the density has a maximum there.", "The values leave out spin–orbit coupling."], "caution": "The crystal's structure or ground state is in some doubt; see the notes after the results.", "values": {"mean_charges_e": {"Ni": 0.13, "Pt": -0.44, "Te": 0.17}, "charges_of_unlike_sites_e": {"Te1": 0.24, "Te2": 0.11, "Te3": 0.23, "Te4": 0.11}, "mean_basin_volumes_Å3": {"Ni": 12.6, "Pt": 20.6, "Te": 29.1}}, "structure": {"cell": {"a": 6.877, "b": 11.907, "c": 11.574, "beta": 101.43}, "sites": [["Ni", "2a", 0, 0, 0], ["Pt", "2d", 0, 0.5, 0.5], ["Pt", "4g", 0, 0.3333, 0], ["Pt", "4h", 0, 0.1668, 0.5], ["Te", "4i", 0.1266, 0, 0.3782], ["Te", "4i", 0.2836, 0, 0.8806], ["Te", "8j", 0.1253, 0.3331, 0.3763], ["Te", "8j", 0.2016, 0.1619, 0.1195]], "relaxed_in": "r²SCAN+rVV10", "starting_structure": "a calculated one from the Alexandria database"}, "ground_state": {"method": "r²SCAN+rVV10", "program": "our DFT code", "energy_above_hull_meV_per_atom": 15, "magnetic_order": "antiferromagnetic", "kind_of_order_is_decided_in_this_method": false}, "notes_on_the_results": {"notes": ["The remaining notes are on the crystal's structure and ground state.", "The magnetic order is undecided, since the lowest states are too close to rank with confidence. DFT often gives a metal weak moments that the real one lacks, so this one's may not be real."]}, "run_times": {"this_property": ["Our DFT code, r²SCAN+rVV10 single point with Bader charges (36 atoms, 98 k-points, spin-polarised): 4.6 min on 16 vCPUs (Intel Xeon)."]}}